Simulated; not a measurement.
{"formula": "PbCu2O2", "space_group": "C2/c", "property": "relaxed structure and ground state", "method": {"name": "vdW-DF2", "program": "VASP 6.6.1", "in_general": "The crystal is relaxed with density functional theory in VASP, a plane-wave PAW code, using vdW-DF2, a nonlocal van der Waals functional, with spin. DFT starts from a learned potential's guess (PET-MAD or PET-OMat) where that lies near the starting structure, and from the starting structure too where the guess goes far. A few collinear magnetic orders are tried wherever a moment survives, and the relaxation keeps the starting symmetry unless such an order lowers it. All this is at 0 K, for perfectly ordered crystals, without zero-point energy, spin–orbit coupling or a Hubbard U. VASP gives the energies, forces and stresses, and our own optimiser moves the atoms and the cell, with the stress corrected for the finite cutoff.", "caveats": ["Spin–orbit coupling, which is left out, may narrow or close this gap. In our tests on 186 insulators with lead, pooled over methods from PBE and r²SCAN to hybrids and G₀W₀, it took 0.3 eV off the gap in the median, and up to 1.4."]}, "structure": {"cell": {"a": 8.542, "b": 8.82, "c": 6.2, "beta": 131.67}, "sites": [["Pb", "4e", 0, 0.3639, 0.25], ["Cu", "4a", 0, 0, 0], ["Cu", "4c", 0.25, 0.25, 0], ["O", "8f", 0.1707, 0.1742, 0.2012]], "relaxed_in": "vdW-DF2", "starting_structure": "a measured one from the Crystallography Open Database", "before_relaxation": {"space_group": "C2/c", "cell": {"a": 8.222, "b": 8.289, "c": 6.015, "beta": 132.62}, "sites": [["Pb", "4e", 0, 0.3725, 0.25], ["Cu", "4a", 0, 0, 0], ["Cu", "4c", 0.25, 0.25, 0], ["O", "8f", 0.1708, 0.1833, 0.2101]]}}, "values": {"volume_Å3_per_atom": 17.45, "density_g_per_cm3": 6.97, "formation_energy_eV_per_atom": -0.975, "band_gap_eV": 0.92, "least_direct_gap_eV": 1.02, "magnetic_order": "none"}, "measured": ["Measured at an unlisted temperature: a = 8.222 Å, b = 8.289 Å, c = 6.015 Å and β = 132.62° (Szillat and Teske, Zeitschrift für anorganische und allgemeine Chemie 620, 1307, 1994; COD 1535315). The relaxed volume is 15.7% larger. In the measured cell, the relaxed fractional coordinates put every atom within 0.10 Å of its measured place."], "notes_on_the_results": {"notes": ["Relaxed PbCu₂O₂: space group C2/c, 10 atoms in the primitive cell, 17.45 Å³ per atom, 6.97 g/cm³", "Neighbours: Pb has 4 O (2 at 2.37 and 2 at 2.62 Å) [PbO₄, all to one side, with angles of 82, 88, 90 and 165°]. Cu1 has 2 O at 1.90 Å (180° apart). Cu2 has 2 O at 1.89 Å (180° apart). O has 2 Cu at 1.89 and 1.90 Å (108° apart) and 2 Pb at 2.37 and 2.62 Å. The shortest Cu–Cu distance is 3.07 Å, Pb–Cu 3.52 Å and Pb–Pb 3.78 Å.", "Formation energy: −0.975 eV per atom, from fcc Pb (space group Fm-3m), fcc Cu (space group Fm-3m) and O₂ molecules.", "Magnetism: no moments survive from a start with parallel spins.", "Band gap (vdW-DF2): 0.92 eV, indirect, from a point near k = (0.32, 0.01, −0.45) to the zone-boundary point k = (0, 1, 0). The least direct gap is 1.02 eV, at the zone-boundary point k = (0, 1, 0). Spin–orbit coupling, which is left out, may narrow or close this gap. In our tests on 186 insulators with lead, pooled over methods from PBE and r²SCAN to hybrids and G₀W₀, it took 0.3 eV off the gap in the median, and up to 1.4. Here k is in the reciprocal axes of the conventional cell."]}, "run_times": {"this_calculation": ["VASP, vdW-DF2 single point, 2 runs (10 atoms): 54 s (3×3×3 k-mesh, spin-polarised, light settings) and 1.7 min (5×5×5 k-mesh) on 16 vCPUs.", "The learned potential PET-OMat, finite-difference Hessian to precondition DFT's relaxation (10 atoms): 10 s on 4 vCPUs (Intel Xeon).", "VASP, vdW-DF2 relaxation (10 atoms, 3×3×3 k-mesh, 4 steps): 2.8 min on 16 vCPUs (AMD EPYC).", "VASP, vdW-DF2 single point with band energies (10 atoms, 60 k-points, bands at 186 k-points): 3.5 min on 16 vCPUs (AMD EPYC).", "Together these used 2.4 vCPU-hours."]}}